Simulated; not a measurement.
{"formula": "CsTl(SeH)2", "space_group": "I4/m", "property": "orbital make-up of the electronic states", "method": {"name": "r²SCAN+rVV10, with Löwdin's projections of the states", "program": "our DFT code", "known_error": "In our tests on 61 crystals, our DFT code and VASP agreed within 0.05 eV on a centre and 1 point on a share nine times in ten, but another choice of orbitals often changes a share by 10 to 60% of itself, and typically moves a centre by 0.1 eV, or by 0.3 for an early metal's d and 0.7 for a metal's p."}, "notes": ["Our DFT code projects the states on free atoms' orbitals, made orthogonal by Löwdin's method, and our own script averages over energy, so counts and shares are approximate.", "A shell's centre is the mean energy of the middle 80% of its filled states, over all its element's atoms, and its marks are the means around their 10% and 90% points. Its count includes its share of the bonds, so a formally empty shell has one too.", "Energies are from the valence-band top, and states are counted down to −12 eV, or −17 for Cs 5p, Tl 6s, Tl 6p and Se 4p. A shell may have gaps between its marks, so its centre is a mean and needn't be a level. Weight in a distant band can pull a mark far out, and the centre too.", "The shares of the highest filled and the lowest empty state are means over any states that are degenerate with them. Those within 0.3 eV can differ, since a flatter band nearby can outweigh that state.", "The rest of the states lies in shells that aren't named, such as most elements' outer s, or in no orbital, as between the atoms. Most metals' empty p shells aren't projected on, so their neighbours' counts and shares take in part of that weight.", "The empty d shell of Cs isn't projected on, so the other atoms' shares take in part of that weight.", "These states are calculated without spin–orbit coupling, which would split Cs 5p, Se 4p and Tl 6p.", "The remaining notes are on the crystal's structure and ground state.", "The gap in r²SCAN+rVV10 is typically 20 to 30% too narrow, by our tests.", "With spin–orbit coupling a gap in r²SCAN+rVV10 is usually too narrow, so it needn't be nearer the real one than the gap without."], "structure": {"cell": {"a": 8.004, "c": 9.514}, "sites": [["Cs", "4d", 0, 0.5, 0.25], ["Tl", "4e", 0, 0, 0.2043], ["H", "8h", 0.2375, 0.4066, 0], ["Se", "8h", 0.2213, 0.7575, 0]], "relaxed_in": "r²SCAN+rVV10", "starting_structure": "a calculated one, made by putting other elements into a structure from the Materials Project or the Crystallography Open Database and relaxing it with the learned potential PET-OMat"}, "values": {"filled_shells": {"Cs 5p": {"electrons_per_atom": 5.9, "centre_eV": -7.75, "lower_mark_eV": -7.9, "upper_mark_eV": -7.2}, "Tl 6s": {"electrons_per_atom": 1.9, "centre_eV": -4.36, "lower_mark_eV": -5.8, "upper_mark_eV": -1.2}, "Tl 6p": {"electrons_per_atom": 1.0, "centre_eV": null, "lower_mark_eV": null, "upper_mark_eV": -0.5}, "H 1s": {"electrons_per_atom": 0.6, "centre_eV": -4.2, "lower_mark_eV": -5.8, "upper_mark_eV": -2.9}, "Se 4p": {"electrons_per_atom": 4.7, "centre_eV": -1.53, "lower_mark_eV": -4.7, "upper_mark_eV": -0.3}}, "shares_within_0.3_eV_of_the_valence_band_top_percent": {"Se 4p": 83, "Tl 6s": 10, "Tl 6p": 3, "the rest": 3}, "shares_within_0.3_eV_of_the_conduction_band_bottom_percent": {"Tl 6p": 70, "Se 4p": 7, "H 1s": 3, "the rest": 19}, "shares_of_the_highest_filled_state_percent": {"Se 4p": 82, "Tl 6s": 13, "Tl 6p": 3, "the rest": 2}, "shares_of_the_lowest_empty_state_percent": {"Tl 6p": 72, "Se 4p": 4, "H 1s": 3, "the rest": 21}}, "ground_state": {"method": "r²SCAN+rVV10", "program": "our DFT code", "energy_above_hull_meV_per_atom": 21, "magnetic_order": "none"}, "notes_on_the_results": {"notes": ["Part of Tl 6p lies far down, among the s bands, which pull its lower mark down to −11.4 eV, and can pull its centre too, which comes out at −2.83 eV, so neither is given as a value.", "The highest energy at which Cs 5p holds most of the states is −7.55 eV, and the next band begins 1.40 eV above that."]}, "run_times": {"this_property": ["Our DFT code, r²SCAN+rVV10 single point with density of states (12 atoms, 5×5×5 k-mesh, 10×10×10 k-mesh for the density of states): 29 s on 16 vCPUs (Intel Xeon)."]}}